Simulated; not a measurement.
{"formula": "Ni9Sn2Te", "space_group": "P4/mmm", "property": "relaxed structure and formation energy", "method": {"name": "r²SCAN", "program": "dft", "known_error": "On alloys and other crystals with few anions or none in our tests, it missed measured formation enthalpies by 0.05 eV per atom and volumes by 1.5% on average. Its competing phases and elements may have used any of our builds. Put on one zero, their energies agreed within 0.13 meV per atom in nine of ten, but about one magnetic run in fifty ended in another state."}, "notes": ["A learned potential took the relaxation's first steps, and DFT finished it. No distortion of lower symmetry was looked for, except any that an order of spins or orbitals brings, so the crystal may be unstable against one.", "The values with spin–orbit coupling rest on a further run, with no atom moved. All the others leave it out.", "The hull is built from a list of measured and predicted phases of these elements, in the same method. Most of those were relaxed by a learned potential and then loosely by DFT, which in a few left the potential's cell as it was.", "In our tests the cohesive energies of 22 transition metals missed by 0.4 eV per atom on average, and a compound carries its elements' errors in proportion.", "The states at the Fermi level are averaged over about 0.1 eV.", "A label such as Ni1 counts that element's sites, in the structure's order.", "The formation energy is relative to ferromagnetic fcc Ni, grey Sn and trigonal Te.", "Our list of phases has no other structure of this formula, so none was compared.", "This is the lowest state found from nine collinear starts."], "caution": "Some of these results are doubtful; see the notes after them.", "values": {"formation_energy_eV_per_atom": -0.055, "energy_above_hull_meV_per_atom": 81, "cohesive_energy_eV_per_atom": 4.28, "band_gap_eV": 0.0, "states_at_fermi_level_per_eV_per_atom": 0.62, "unenhanced_sommerfeld_coefficient_mJ_per_K2_per_mol_of_atoms": 1.47, "density_g_per_cm3": 9.8, "volume_Å3_per_atom": 12.61, "magnetic_order": "none", "kind_of_order_is_decided_in_this_method": false, "formation_energy_with_spin_orbit_eV_per_atom": -0.051, "band_gap_with_spin_orbit_eV": 0.0, "states_at_fermi_level_with_spin_orbit_per_eV_per_atom": 0.63, "dimensions_of_bonding": 3, "is_polar": false, "nearest_neighbours_Å": {"Ni–Ni": 2.6, "Ni–Sn": 2.6, "Ni–Te": 2.61}, "neighbours": {"Ni1": "8 Ni at 2.61 Å and 4 Te at 2.61 Å", "Ni2": "4 Sn at 2.60 Å and 8 Ni (4 at 2.61 and 4 at 2.62 Å) [cuboctahedron]", "Ni3": "8 Ni (4 at 2.60 and 4 at 2.62 Å) and 4 Sn at 2.61 Å [cuboctahedron]", "Ni4": "8 Ni (2 at 2.60 and 6 at 2.61 Å), 2 Te at 2.61 Å and 2 Sn at 2.63 Å", "Sn": "12 Ni (4 at 2.60, 4 at 2.61 and 4 at 2.63 Å) [cuboctahedron]", "Te": "12 Ni at 2.61 Å [TeNi₁₂ cuboctahedron]"}, "shortest_distances_of_other_pairs_Å": {"Sn–Sn": 3.66}, "lowest_mixture_of_other_formulas": [{"formula": "Ni", "share_of_atoms": 0.354}, {"formula": "Ni5SnTe2", "space_group": "I4/mmm", "share_of_atoms": 0.333, "formation_energy_eV_per_atom": -0.205, "structure_is_from": "Alexandria"}, {"formula": "Ni3Sn2", "space_group": "Pnma", "share_of_atoms": 0.312, "formation_energy_eV_per_atom": -0.215, "structure_is_from": "the Materials Project"}], "energy_above_that_mixture_meV_per_atom": 81}, "structure": {"cell": {"a": 3.696, "c": 11.078}, "sites": [["Ni", "1a", 0, 0, 0], ["Ni", "2e", 0, 0.5, 0.5], ["Ni", "2g", 0, 0, 0.3318], ["Ni", "4i", 0, 0.5, 0.1663], ["Sn", "2h", 0.5, 0.5, 0.335], ["Te", "1c", 0.5, 0.5, 0]], "relaxed_in": "r²SCAN", "before_relaxation": {"source": "a calculated one from the Alexandria database", "space_group": "P4/mmm", "cell": {"a": 3.74, "c": 11.2}, "sites": [["Ni", "1a", 0, 0, 0], ["Ni", "2e", 0, 0.5, 0.5], ["Ni", "2g", 0, 0, 0.3318], ["Ni", "4i", 0, 0.5, 0.1663], ["Sn", "2h", 0.5, 0.5, 0.3348], ["Te", "1c", 0.5, 0.5, 0]]}}, "notes_on_the_results": {"notes": ["Through its 4 Te, Ni1 shares edges with 12 Ni, and corners with 20 Ni (Ni–Te–Ni 120 to 180°). Through its 2 Te, Ni4 shares edges with 3 Ni, and corners with 16 Ni (Ni–Te–Ni 60 to 180°). That count leaves out Sn.", "The magnetic order is undecided, since the lowest states are too close to rank with confidence. One of them has a net moment of 0.3 μB per formula unit, and the values are for another."]}, "run_times": {"relaxation_and_ground_state": ["The learned potential PET-OMat, first guess at the structure, which DFT may not use (12 atoms): 10 s on 4 vCPUs (Intel Xeon).", "r²SCAN single point, 11 runs (12 atoms): from 5 s (196 k-points, light settings) to 20 s (196 k-points, spin-polarised, light settings) on 4 vCPUs, summing to 2.5 min.", "r²SCAN single point, 3 runs (24 atoms, spin-polarised, light settings): from 18 s (98 k-points) to 43 s (128 k-points) on 16 vCPUs (Intel Xeon), summing to 1.7 min.", "r²SCAN relaxation (12 atoms, 256 k-points, 4 steps): 10 s on 16 vCPUs (Intel Xeon).", "r²SCAN single point with band energies (12 atoms, 288 k-points, bands at 149 k-points): 10 s on 16 vCPUs (AMD EPYC).", "r²SCAN single point with density of states (12 atoms, 128 k-points, 1,024-point k-mesh for the density of states): 12 s on 4 vCPUs (AMD EPYC).", "r²SCAN+SOC single point with density of states (12 atoms, 128 k-points, 1,024-point k-mesh for the density of states): 44 s on 16 vCPUs (Intel Xeon).", "Together these used 55 vCPU-minutes."]}}